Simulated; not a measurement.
{"formula": "MgNpCl6", "space_group": "R-3", "property": "magnetic ground state among collinear orders", "method": {"name": "r²SCAN+rVV10", "program": "dft", "known_error": "On compounds of Ce, Yb and the actinides in our tests, it told rightly whether a magnet has a net moment or is an antiferromagnet in 29 of 41, and gave moments to 30 of 43 that have no magnetic order."}, "notes": ["The moments are spins alone, and a site's is that within a sphere whose radius is about 0.4 of its atom's shortest bond.", "The values with spin–orbit coupling rest on a further run, with no atom moved and the spins started along c. All the others leave it out. A small change in an actinide's spin doesn't show that the coupling matters little.", "A partly filled 5f shell has several states in r²SCAN, and a calculation can end in one that is up to 0.1 eV per atom above the lowest, with another gap and another ranking of the magnetic orders.", "The moments on neptunium are the spins alone, without the orbital moment, which opposes the spin and is usually as large or larger. The real moments on neptunium, and their order, may be quite different, or they may vanish.", "r²SCAN puts the filled 5f levels of neptunium too high and the empty ones too low, so the real gap may be much wider than r²SCAN's, as it was by 1.5 to 2 eV in our tests of three dioxides."], "caution": "Some of these results are doubtful; see the notes after them.", "structure": {"cell": {"a": 6.308, "c": 17.671}, "sites": [["Mg", "3a", 0, 0, 0], ["Np", "3b", 0, 0, 0.5], ["Cl", "18f", 0.0079, 0.3404, 0.7477]], "relaxed_in": "r²SCAN+rVV10", "starting_structure": "a calculated one from the Alexandria database"}, "values": {"magnetic_order": "ferromagnetic", "kind_of_order_is_decided_in_this_method": false, "net_moment_μB_per_formula_unit": 3.0, "magnetisation_T": 0.17, "site_moments_μB": {"Np": 2.87}, "with_spin_orbit": {"sizes_of_spin_moments_μB": {"Np": 2.72}, "net_spin_moment_μB_per_formula_unit": 2.87}, "without_it_on_the_same_k_points": {"sizes_of_spin_moments_μB": {"Np": 2.87}, "net_spin_moment_μB_per_formula_unit": 3.0}, "list_of_orders": [{"order": "spins opposed in 2/3 of the Np–Np pairs at 6.28 Å and 1/3 at 6.98 Å", "energy_meV_per_magnetic_atom": -559}, {"order": "spins opposed in 2/3 of the Np–Np pairs at 6.28 Å and 2/3 at 6.98 Å", "energy_meV_per_magnetic_atom": -559}, {"order": "parallel spins", "energy_meV_per_magnetic_atom": 0}, {"order": "spins opposed in none of the Np–Np pairs at 6.28 Å and all at 6.98 Å", "energy_meV_per_magnetic_atom": 9.9}]}, "ground_state": {"method": "r²SCAN+rVV10", "program": "dft", "energy_above_hull_meV_per_atom": 16}, "notes_on_the_results": {"notes": ["By their coarse meshes of k-points, the list's energies can be several meV off.", "The magnetic order is undecided, since the lowest states are too close to rank with confidence. One of them has opposed spins and no net moment, and the values are for another.", "This is the lowest state found from seven collinear starts. The list's distances and energies, per Np, are from rougher runs with fewer k-points, on the structure relaxed from parallel spins. With the two compared states relaxed and with the full k-points, the best other state lies 0.2 meV per Np higher. The list leaves out the state without moments, which lies at +1918. In the list, the states at 0 and +9.9 are metals.", "The list's differences are far larger than the final runs', so its states probably have other fillings of the orbitals, and those differences aren't couplings of the spins."]}}